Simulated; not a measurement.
{"formula": "MgPd7As2", "space_group": "I4/mmm", "property": "Bader charges", "method": {"name": "r²SCAN, with Bader's analysis of the density", "program": "our DFT code", "known_error": "In our tests on over 100 crystals, our DFT code's and VASP's mean charges of an element differed by 0.01 e in the median, and by about 0.3 e at most, in perchlorates, where our DFT code's match a calculation with all the electrons."}, "notes": ["Sites are numbered by element in the order of the structure's list, and are given only where an element's atoms differ by 0.05 e or more.", "A Bader charge is not an oxidation state: in a salt it's usually smaller, and in an alloy it also counts how the atoms share the space.", "Our own script averages the atoms' charges, and gives any maximum of the density on a bond between two like atoms of a non-metal or metalloid to those atoms.", "Electrons between the atoms, as in an electride, count as an atom's unless the density has a maximum there."], "structure": {"cell": {"a": 4.004, "c": 20.066}, "sites": [["Mg", "2a", 0, 0, 0], ["Pd", "2b", 0, 0, 0.5], ["Pd", "4d", 0, 0.5, 0.25], ["Pd", "8g", 0, 0.5, 0.0986], ["As", "4e", 0, 0, 0.3302]], "relaxed_in": "r²SCAN", "starting_structure": "a calculated one from the Alexandria database"}, "values": {"mean_charges_e": {"Mg": 1.62, "Pd": -0.28, "As": 0.17}, "charges_of_unlike_sites_e": {"Pd1": -0.56, "Pd2": -0.03, "Pd3": -0.34}, "mean_basin_volumes_Å3": {"Mg": 5.5, "Pd": 18.0, "As": 14.6}}, "ground_state": {"method": "r²SCAN", "program": "our DFT code", "energy_above_hull_meV_per_atom": 13, "magnetic_order": "none"}, "run_times": {"this_property": ["Our DFT code, r²SCAN single point with Bader charges (10 atoms, 576 k-points): 27 s on 4 vCPUs (AMD EPYC)."]}}